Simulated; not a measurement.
{"formula": "Ta4WMn", "space_group": "P4/mmm", "property": "magnetic ground state among collinear orders", "method": {"name": "r²SCAN", "program": "dft", "known_error": "On metals of V to Ni other than oxides and halides in our tests, it told rightly whether a magnet has a net moment or is an antiferromagnet in 82 of 96, made strong magnets' net moments 14% too large on average, and gave moments to 13 of 22 that have no magnetic order. Its competing phases and elements may have used any of our builds. Put on one zero, their energies agreed within 0.13 meV per atom in nine of ten, but about one magnetic run in fifty ended in another state."}, "notes": ["The values leave out spin–orbit coupling."], "values": {"magnetic_order": "none", "kind_of_order_is_decided_in_this_method": true, "net_moment_μB_per_formula_unit": 0.0}, "structure": {"cell": {"a": 3.166, "c": 9.799}, "sites": [["Ta", "2g", 0, 0, 0.3485], ["Ta", "2h", 0.5, 0.5, 0.1645], ["W", "1a", 0, 0, 0], ["Mn", "1d", 0.5, 0.5, 0.5]], "relaxed_in": "r²SCAN", "starting_structure": "a calculated one from the Alexandria database"}, "ground_state": {"method": "r²SCAN", "program": "dft", "energy_above_hull_meV_per_atom": 29}, "notes_on_the_results": {"notes": ["No lower state came from starting with parallel or opposed spins."]}}